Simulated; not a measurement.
{"formula": "CdS", "space_group": "P6_3mc", "property": "a dopant's or impurity's charge states, levels and formation energy", "of": {"defect": "Si on Cd's site"}, "series": ["Guests on Cd's site in CdS (P6_3mc)", "Si on Cd's site in different crystals"], "results": {"r²SCAN+rVV10": {"method": {"name": "r²SCAN+rVV10 supercell at one k-point, searched from several starting structures in PBEsol, corrected for its size, and set against HSE06's band edges, with the energies of the states that are stable or nearly so from a larger supercell of 96 atoms", "program": "VASP 6.6.1 for the supercells and the alignment of the band edges, and our DFT code for the host's permittivities, gap in HSE06 and competing phases, with our own scripts for the search, the relaxations and the size correction", "known_error": "As it's run here, against 16 measured levels of s and p elements on a site (12 in Si or Ge), this method was 0.09 eV off on average, or 7% of the gap (34% at worst), where guessing mid-gap is 31% off. That passed our mark. It gave no value for 2 more. The tests of the method as it's run here weren't blind: the calculation, and our rules for which values count, were refined after results on those cases had been seen, though nothing was fitted to them. Formation energies were checked only for 8 interstitial 3d metals in Si, and were 0.43 eV (16%) from measured ones on average, and mostly too low.", "formation_energies": "They are VASP's, all raised by 0.04 eV, which is our DFT code's difference from it on single points at a charge of +2, each with its own elements. That is because VASP's PAW files here are lighter."}, "values": {"host_band_gap_in_HSE06_eV": 2.23, "stable_charges": [2, 1, 0], "further_charges_may_be_stable": true, "transition_levels": [{"charges": "+2/+1", "rests_on": "a hydrogen-like model with r²SCAN's band mass", "above_valence_band_eV": 2.11, "below_conduction_band_eV": 0.12, "kind": "shallow donor"}, {"charges": "+1/0", "rests_on": "a hydrogen-like model with r²SCAN's band mass", "above_valence_band_eV": 2.2, "below_conduction_band_eV": 0.03, "kind": "shallow donor"}], "formation_energy_with_fermi_level_at_valence_band_top_eV": {"+2": -2.0, "+1": 0.11, "0": 2.31}, "formation_energy_with_fermi_level_in_mid_gap_eV": 0.23, "growth_for_these_energies": {"favours_the_defect": "most", "chemical_potentials_from_elements_at_0_K_eV": {"Si": 0.0, "Cd": -0.29}, "in_equilibrium_with": ["elemental Si", "solid Cd₄SiS₆ from the Materials Project"]}}, "bader_charges": {"method": "Bader's partition of r²SCAN+rVV10's density in our DFT code, on VASP's structures and spins, in units of e. They are usually much smaller than formal charges.", "by_the_cell's_charge": {"+2": {"guest": 2.66, "atom_that_it_replaces": 0.94, "nearest_neighbours": [{"element": "S", "count": 4, "mean_charge": -1.16, "in_the_perfect_crystal": -0.94}]}}}, "second_code": {"method": "Our DFT code repeated the stable states in r²SCAN+rVV10 as single points on VASP's structures and spins, with its own PAW files and its own energies of the elements. It then searched each for a lower electronic state, with the spin free and the atoms held. The structures, the band edges, any change in a larger supercell and any hydrogen-like estimate are taken from the first calculation, so those aren't checked.", "formation_energy_from_the_elements_in_mid_gap": {"VASP_eV": 0.49, "dft_eV": 0.53, "difference_as_percent": 8.4}, "search_by_charge": {"+2": "It found no state more than 0.05 eV lower."}}}, "HSE06": {"method": {"name": "HSE06 supercell at one k-point, with the atoms relaxed from where r²SCAN+rVV10 left them after a search in PBEsol, and corrected for its size, with r²SCAN+rVV10's changes of energy in a larger supercell of 96 atoms", "program": "Our DFT code, after the semilocal runs in VASP 6.6.1, with our own scripts for the search, the relaxations and the size correction", "known_error": "As it's run here, against 18 measured levels of s and p elements on a site (13 in Si or Ge), this method was 0.08 eV off on average, or 9% of the gap (36% at worst), and mostly too high, where guessing mid-gap is 32% off. That passed our mark. The tests of the method as it's run here weren't blind: the calculation, and our rules for which values count, were refined after results on those cases had been seen, though nothing was fitted to them."}, "values": {"host_band_gap_eV": 2.23, "stable_charges": [2, 1, 0], "further_charges_may_be_stable": true, "transition_levels": [{"charges": "+2/+1", "rests_on": "a hydrogen-like model with r²SCAN's band mass", "above_valence_band_eV": 2.11, "below_conduction_band_eV": 0.12, "kind": "shallow donor"}, {"charges": "+1/0", "rests_on": "a hydrogen-like model with r²SCAN's band mass", "above_valence_band_eV": 2.2, "below_conduction_band_eV": 0.03, "kind": "shallow donor"}]}}, "DD-RSH-CAM": {"method": {"name": "DD-RSH-CAM supercell at one k-point, with the atoms relaxed from where r²SCAN+rVV10 left them after a search in PBEsol, and corrected for its size, with r²SCAN+rVV10's changes of energy in a larger supercell of 96 atoms", "program": "Our DFT code, after the semilocal runs in VASP 6.6.1, with our own scripts for the search, the relaxations and the size correction", "known_error": "As it's run here, against 16 measured levels of s and p elements on a site (13 in Si or Ge), this method was 0.10 eV off on average, or 10% of the gap (42% at worst), and mostly too high, where guessing mid-gap is 31% off. That passed our mark. It gave no value for 2 more. The tests of the method as it's run here weren't blind: the calculation, and our rules for which values count, were refined after results on those cases had been seen, though nothing was fitted to them."}, "values": {"host_band_gap_eV": 2.81, "stable_charges": [2, 0], "further_charges_may_be_stable": true, "transition_levels": [{"charges": "+2/0", "above_valence_band_eV": 2.67, "below_conduction_band_eV": 0.14}]}}}, "agreement": "The functionals r²SCAN+rVV10, HSE06 and DD-RSH-CAM agree that this defect can turn positive (a donor level), but not on its charges: in r²SCAN+rVV10 and HSE06 it is stable at a charge of +2, +1 and 0; in DD-RSH-CAM at +2 and 0. A level counts here however deep it is, and needn't dope the crystal. Further charges may be stable in each. Of the levels that can be compared, (+2/+1) differs most: r²SCAN+rVV10 and HSE06 make it shallow by the same hydrogen-like model, and differ by under 1% of the gap. These results aren't independent: the hybrids start from r²SCAN+rVV10's structures and spins, or from each other's, and try no other charge, and r²SCAN+rVV10 takes HSE06's band edges.", "formation_energy_from_the_elements_in_mid_gap": {"about": "The guest comes from its element at 0 K, and any atom that it replaces returns to its own, so no compound limits their chemical potentials. The Fermi level is in the middle of HSE06's gap, and each method has its own lowest charge there. The elements have r²SCAN's structures and magnetic orders in each method, but for weak moments and moves worth under 0.05 eV, and any change that r²SCAN found in a larger supercell is added in each. Unless it's noted otherwise, the r²SCAN and rev-vdW-DF2 values are VASP's, shifted by our DFT code's difference from it on single points in r²SCAN. The HSE06 value comes from the same code and supercells as its levels, with no dispersion forces. The rev-vdW-DF2 value comes from single points in VASP on r²SCAN's structures and spins, at each charge within 0.5 eV of the lowest in r²SCAN. HSE06's and rev-vdW-DF2's formation energies haven't been checked against measurements.", "r²SCAN+rVV10": {"program": "VASP, shifted towards our DFT code", "charge": 2, "energy_eV": 0.53}, "HSE06": {"program": "our DFT code", "charge": 2, "energy_eV": 0.38, "by_charge_with_fermi_level_at_valence_band_top_eV": {"+2": -1.84}}, "rev-vdW-DF2": {"program": "VASP, shifted towards our DFT code", "charge": 2, "energy_eV": 0.33}, "agreement": {"on_the_sign": "they agree", "spread_eV": 0.2, "spread_as_percent_of_the_mean_size": 48}}, "explaining_quantities": {"about": "These are for the first supercell, and the charges that came out stable, except those whose energy is only an estimate. Each functional relaxes from the last one's structure, and stops once it's predicted to gain under 8 meV more (16 in r²SCAN, after its first step), so distances may be a few hundredths of an Å off its own minimum, or still the last one's. One k-point can split bonds that should be equal, by as much as 6% for a soft centre in a narrow gap, and so a splitting of that size doesn't show a real distortion. A guest's move off its site may be false too. Orbitals are Kohn–Sham ones at the supercell's one k-point, which misses the band edges, and count from that functional's own valence-band top with no correction for the cell's charge, so they aren't transition levels. The nearest atoms needn't all be bonded.", "host_band_edges_on_r²SCAN+rVV10's_structure_with_the_mean_potentials_aligned": {"r²SCAN+rVV10": {"valence_band_top_eV": 0.0, "conduction_band_bottom_eV": 1.6}, "HSE06": {"valence_band_top_eV": -0.38, "conduction_band_bottom_eV": 1.85}}, "host_static_permittivity_in_r²SCAN_principal_values": [8.5, 8.5, 9.1], "r²SCAN+rVV10": {"moments_and_shares": "within VASP's atomic spheres", "nearest_atoms_of_the_replaced_atom_Å": {"S": [2.53, 2.53, 2.53, 2.54]}, "by_charge": {"+2": {"nearest_atoms_Å": {"S": [2.17, 2.17, 2.17, 2.17]}, "guest_off_its_site_Å": 0.01, "largest_move_of_a_host_atom_Å": 0.37, "the_cell's_moment_μB": 0, "highest_filled_orbital": {"eV": -0.31, "percent_on_the_guest": 0}, "lowest_empty_orbital": {"eV": 2.27, "percent_on_the_guest": 4}}}}, "HSE06": {"moments_and_shares": "Hirshfeld's and Voronoi's, in our DFT code", "nearest_atoms_of_the_replaced_atom_Å": {"S": [2.53, 2.53, 2.53, 2.54]}, "by_charge": {"+2": {"nearest_atoms_Å": {"S": [2.17, 2.17, 2.17, 2.18]}, "guest_off_its_site_Å": 0.01, "largest_move_of_a_host_atom_Å": 0.37, "the_cell's_moment_μB": 0, "highest_filled_orbital": {"eV": -0.33, "percent_on_the_guest": 0}, "lowest_empty_orbital": {"eV": 2.93, "percent_on_the_guest": 3}}}}, "DD-RSH-CAM": {"moments_and_shares": "Hirshfeld's and Voronoi's, in our DFT code", "nearest_atoms_of_the_replaced_atom_Å": {"S": [2.53, 2.53, 2.53, 2.54]}, "by_charge": {"+2": {"nearest_atoms_Å": {"S": [2.16, 2.16, 2.16, 2.17]}, "guest_off_its_site_Å": 0.01, "largest_move_of_a_host_atom_Å": 0.38, "the_cell's_moment_μB": 0, "highest_filled_orbital": {"eV": -0.33, "percent_on_the_guest": 0}, "lowest_empty_orbital": {"eV": 3.55, "percent_on_the_guest": 3}}, "0": {"nearest_atoms_Å": {"S": [2.31, 2.32, 2.32, 3.43]}, "guest_off_its_site_Å": 0.16, "largest_move_of_a_host_atom_Å": 1.04, "the_cell's_moment_μB": 0, "highest_filled_orbital": {"eV": 0.91, "percent_on_the_guest": 31}, "lowest_empty_orbital": {"eV": 3.78, "percent_on_the_guest": 2}}}}}, "structure": {"host": {"relaxed_in": "r²SCAN+rVV10", "relaxed_by": "our DFT code", "cell": {"a": 4.144, "c": 6.736}, "sites": [["Cd", "2b", "1/3", "2/3", 0], ["S", "2b", "1/3", "2/3", 0.3768]], "starting_structure": "a measured one from the Crystallography Open Database"}, "defect_in_r²SCAN+rVV10": {"supercell_vectors_Å": [[8.287, 0.0, -6.736], [-4.144, 7.177, -6.736], [4.144, 7.177, 6.736]], "the_16_nearest_atoms_from_the_guest_by_charge_Å": {"+2": [["S", -1.78, -1.01, -0.71], ["S", 1.77, -1.04, -0.71], ["S", 0.01, 2.05, -0.71], ["S", 0.01, 0.01, 2.17], ["Cd", -2.08, -1.21, 3.31], ["Cd", -0.01, 2.43, 3.31], ["Cd", -2.02, -1.16, -3.4], ["Cd", 2.13, -1.2, 3.32], ["Cd", 0.02, 2.34, -3.39], ["Cd", 2.04, -1.17, -3.39], ["Cd", 2.12, 3.55, 0.07], ["Cd", -4.14, 0.06, 0.06], ["Cd", 4.14, 0.05, -0.02], ["Cd", 2.02, -3.62, 0.06], ["Cd", -2.12, 3.57, -0.02], ["Cd", -2.04, -3.62, -0.02]]}}}, "notes": {"on all the methods": ["Charges from +2 to 0 were calculated, in a supercell of 48 atoms whose images lie 10.7 Å apart. There, at one mean-value k-point, away from Γ, VASP relaxed 29 defect structures with PBEsol, and then, with r²SCAN+rVV10, the best at each charge that the defect held. A relaxation stops, often at its first step in the second functional, once it is predicted to gain under 4 meV more in the first or 8 meV in the second (16 after its first step), and that gain is counted. One that runs out of steps may have up to 50 meV left. The size correction (after Kumagai and Oba) uses a static permittivity of 8.5 to 9.1 by axis. Of the structures in PBEsol, 16 began from random distortions, at charges of +2 and 0, and three of these came to no usable end. Where PBEsol left other forms near the best there, the lowest few were relaxed in r²SCAN+rVV10 too. Last, two in PBEsol began from the best structure of a nearby charge. That stage found no clearly lower state that is counted. Since the first supercell's size can decide between close structures, one more of them, at a charge of 0, was relaxed in r²SCAN+rVV10 in a larger one too. No clearly lower state came of that.", "No run was made at a negative charge, since the search stops where PBEsol shows no level of the defect's own for more electrons, so such a state isn't ruled out.", "Only the nearest neighbours are listed, so longer bonds may be left out.", "Every value leaves out spin–orbit coupling, which in r²SCAN+rVV10 hardly changes the host's gap.", "The host was relaxed with its symmetry kept. On a coarser k-mesh that both codes took, VASP's gap with the supercell's PAW files differs from our DFT code's in HSE06 by −0.007 eV (−0.3%), and in DD-RSH-CAM by +0.011 eV (+0.4%).", "DD-RSH-CAM's share of exact exchange comes from the electronic permittivity in r²SCAN, and wasn't made self-consistent. Fitted to the screening in the random-phase approximation on r²SCAN's bands, its inverse range is 1.25 Å⁻¹.", "The search can still miss a lower structure. In 91 settled defects of a random sample, twelve further random starting structures at each charge that they held lowered the least energy at some Fermi level by over 0.1 eV in 11, in r²SCAN's first supercell. The median of those falls was 0.4 eV (17% of the gap), and the largest 1.9 eV. Counting unstable charges too, 27 of 424 states fell by over 0.1 eV. This record's values include no such further random structures.", "To scale any error here, 0.1 eV is 4.5% of this crystal's gap in HSE06. The tests and other runs of ours that the methods' notes cite mostly used earlier builds of the programs."], "on r²SCAN+rVV10": ["Aligned by the mean electrostatic potential, HSE06's valence-band top lies 0.38 eV below r²SCAN+rVV10's, and its conduction-band bottom 0.26 eV above r²SCAN+rVV10's, whose gap is 1.60 eV with the supercell's settings. Unless it is said below, a deep level stays put while those edges move, so its depth changes by that edge's shift.", "With r²SCAN+rVV10, VASP also relaxed the states that are stable or nearly so in a larger supercell, of 96 atoms whose images lie 13.5 Å apart, and corrected them likewise. That changed their energies by 0.00 eV at +2 and +0.07 eV at 0. The results include those changes, while the structures are the first cell's. Any other charge takes the change of the nearest one that was repeated. Counting from the valence-band top, the first cell alone gave (+2/+1) shallow, about 0.12 eV from the conduction-band bottom by a hydrogen-like model; (+1/0) at 2.16 eV.", "The level (+2/+1) is shallow: no deeper state of its electron was found by a search that began in PBEsol, and a hydrogen-like model with a calculated band mass of 0.17 free-electron masses binds it by roughly 0.12 eV. The level (+1/0) is shallow: no deeper state of its electron was found by a search that began in PBEsol, and a hydrogen-like model with a calculated band mass of 0.17 free-electron masses binds it by roughly 0.03 eV.", "At a charge of +2, it has 4 S at 2.17 Å, where Cd had 4 S at 2.53 Å.", "At a charge of 0 it or the atoms near it can rearrange, but the best such structure that was found misses being stable by 0.03 eV where it comes nearest: it has 3 S at 2.33 Å, where Cd had 4 S at 2.53 Å (of which 1 S is now 3.42 Å away), and one S atom has moved 1.0 Å away from the defect's site.", "With the Fermi level less than 1.00 eV above the valence-band top its energy is below zero, so it would form until it had pushed the Fermi level back.", "The chemical potentials rest on energies at 0 K in r²SCAN+rVV10, by our DFT code, of the elements, the host and any competing phases, each relaxed within its symmetry and searched for lower magnetic states in small cells. Those phases were picked from lists of known and predicted crystals by earlier calculations and learned potentials' estimates, so one may have been missed. Unmeasured cells that seem to be only the host with a little of the guest weren't counted."], "on HSE06": ["Our DFT code then relaxed the perfect cell and three of the defect's structures in HSE06, on the same lattice but without dispersion forces. The perfect cell's atoms hardly moved. The valence-band top and the gap of 2.23 eV are HSE06's by our DFT code for the crystal's own cell, whose atoms were relaxed likewise, but on a k-mesh and with its symmetry kept. That hardly changed the gap.", "At each structure's end our DFT code searched for a lower electronic state, with the net spin free. The atoms were held in that search, so it can miss a state that is lower only once they have moved. For the states that count it found none more than 0.03 eV lower.", "With r²SCAN+rVV10, VASP also relaxed the states that are stable or nearly so in a larger supercell, of 96 atoms whose images lie 13.5 Å apart, and corrected them likewise. That changed their energies by 0.00 eV at +2 and +0.07 eV at 0. HSE06 wasn't run in that cell, and its energies at those charges are given the same changes. Any other charge takes the change of the nearest one that was repeated.", "As the Fermi level rises through the gap, the defect's charge goes from +2 to +1, then 0. (+2/+1) is shallow: no deeper state of its electron was found, and a hydrogen-like model with a calculated band mass of 0.17 free-electron masses binds it by roughly 0.12 eV. (+1/0) is shallow: no deeper state of its electron was found, and a hydrogen-like model with a calculated band mass of 0.17 free-electron masses binds it by roughly 0.03 eV. No negative state was found to be stable in the gap.", "Counting from the valence-band top, the study from r²SCAN+rVV10's energies, in the same gap, has (+2/+1) shallow, about 0.12 eV from the conduction-band bottom by a hydrogen-like model; (+1/0) shallow, about 0.03 eV from the conduction-band bottom by a hydrogen-like model.", "At a charge of +2, it has 4 S at 2.17 Å, where Cd had 4 S at 2.53 Å.", "At a charge of 0 it can rearrange, but the best such structure that was found misses being stable by 0.20 eV where it comes nearest: it has 3 S at 2.33 Å, where Cd had 4 S at 2.53 Å (of which 1 S is now 3.43 Å away), and one S atom has moved 1.0 Å away from the defect's site.", "The defect's own relaxation in HSE06 gained 0.01 eV at +2, 0.01 eV at +1 and 0.02 eV at 0.", "A shallow level's depth isn't the hybrid's own, since the model takes the mass and permittivity that the study in r²SCAN used."], "on DD-RSH-CAM": ["Our DFT code then relaxed the perfect cell and three of the defect's structures in DD-RSH-CAM, on the same lattice but without dispersion forces. The perfect cell's atoms hardly moved. The valence-band top and the gap of 2.81 eV are DD-RSH-CAM's by our DFT code for the crystal's own cell, whose atoms were relaxed likewise, but on a k-mesh and with its symmetry kept. That hardly changed the gap. DD-RSH-CAM's share of exact exchange falls from 100% at short range to 18% at long range, which is the inverse of the crystal's electronic permittivity, and is half way between at 0.4 Å.", "At each structure's end our DFT code searched for a lower electronic state, with the net spin free. The atoms were held in that search, so it can miss a state that is lower only once they have moved. For the states that count it found none more than 0.03 eV lower.", "With r²SCAN+rVV10, VASP also relaxed the states that are stable or nearly so in a larger supercell, of 96 atoms whose images lie 13.5 Å apart, and corrected them likewise. That changed their energies by 0.00 eV at +2 and +0.07 eV at 0. DD-RSH-CAM wasn't run in that cell, and its energies at those charges are given the same changes. Any other charge takes the change of the nearest one that was repeated.", "As the Fermi level rises through the gap, the defect's charge goes from +2 to 0. (+2/0) lies 2.67 eV above the valence-band top and 0.14 eV below the conduction-band bottom. It takes more than one electron at once, but there the charge +1 lies 0.02 eV higher by a hydrogen-like estimate, so near that a negative U isn't shown. No negative state was found to be stable in the gap.", "Counting from the valence-band top, the study from r²SCAN+rVV10's energies, in HSE06's gap of 2.2 eV, has (+2/+1) shallow, about 0.12 eV from the conduction-band bottom by a hydrogen-like model; (+1/0) shallow, about 0.03 eV from the conduction-band bottom by a hydrogen-like model.", "At a charge of +2, it has 4 S at 2.16 Å, where Cd had 4 S at 2.53 Å. At a charge of 0, it has 3 S at 2.32 Å, where Cd had 4 S at 2.53 Å (of which 1 S is now 3.43 Å away), and one S atom has moved 1.0 Å away from the defect's site.", "The defect's own relaxation in DD-RSH-CAM gained 0.01 eV at +2, 0.02 eV at +1 and 0.02 eV at 0.", "A charge of +1 came out stable in r²SCAN, and here its energy is only an estimate, so the level that skips it may be false."]}, "run_times": ["HSE06 single point, with a search for lower states, in our DFT code (48 atoms): 164 s on 8 vCPUs (AMD EPYC).", "HSE06 relaxation, with a search for lower states, in our DFT code, 4 runs (48 atoms): 53 to 223 s each on 8 vCPUs (AMD EPYC).", "HSE06 band edges of the host in our DFT code (4 atoms): 5 s on 16 vCPUs (AMD EPYC).", "HSE06 relaxation of the host's own cell in our DFT code (4 atoms): 7 s on 8 vCPUs (AMD EPYC).", "DD-RSH-CAM single point, with a search for lower states, in our DFT code (48 atoms): 169 s on 8 vCPUs (AMD EPYC).", "DD-RSH-CAM relaxation, with a search for lower states, in our DFT code, 4 runs (48 atoms): 79 to 291 s each on 8 vCPUs (AMD EPYC).", "DD-RSH-CAM band edges of the host in our DFT code (4 atoms): 6 s on 16 vCPUs (AMD EPYC).", "DD-RSH-CAM relaxation of the host's own cell in our DFT code (4 atoms): 24 s on 8 vCPUs (Intel Xeon).", "HSE06 single point of a reference in our DFT code, 2 runs (2 atoms): 7 to 17 s each on 8 vCPUs (AMD EPYC).", "r²SCAN+rVV10 single point, with a search for lower states, in our DFT code, 2 runs (48 atoms): 30 to 40 s each on 8 vCPUs (AMD EPYC).", "r²SCAN+rVV10 single point of a reference in our DFT code, 2 runs (2 atoms): 3 to 4 s each on 8 vCPUs (AMD EPYC)."]}